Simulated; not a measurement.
{"formula": "SrCu2As2", "space_group": "I4/mmm", "property": "Raman spectrum", "method": {"name": "harmonic modes at Γ, from force constants by perturbation theory in r²SCAN", "program": "The DFT code, with our own scripts for the modes and their symmetries", "known_error": "In our tests on 8 metals, half of 23 measured Raman lines were met within 2.1%, but three were 13 to 15% off; none of those crystals had an imaginary mode at Γ."}, "notes": ["Only a few kinds of bond are examined in naming a mode's motion, so it may also stretch others.", "The lines' areas aren't calculated.", "A negative frequency is an imaginary one.", "The k-points can move a metal's low modes far: in our tests a denser mesh raised one by half in one metal, and made a large imaginary one real in another.", "Wavevectors q are in the reciprocal axes of the conventional cell.", "The remaining notes are on the crystal's structure and ground state.", "A real form can lie above another if it is made at high pressure or temperature. DFT can also misrank two forms, as r²SCAN puts rutile above anatase, and hcp Co above bcc."], "caution": "Some of these results are doubtful; see the notes after them.", "structure": {"cell": {"a": 4.18, "c": 10.861}, "sites": [["Sr", "2a", 0, 0, 0], ["Cu", "4d", 0, 0.5, 0.25], ["As", "4e", 0, 0, 0.3699]], "relaxed_in": "r²SCAN", "starting_structure": "a calculated one from the Materials Project"}, "values": {"lines_allowed_by_symmetry": 4, "strongest_line_cm-1": null, "strongest_line_percent_of_area": null, "strongest_line_efficiency_1e-9_per_cm_per_sr": null, "total_efficiency_1e-9_per_cm_per_sr": null, "lines": [{"frequency_cm-1": -26, "symmetry": "Eg", "kinetic_energy_and_motion": "Cu 58%, As 42%"}, {"frequency_cm-1": 122, "symmetry": "B1g", "kinetic_energy_and_motion": "Cu 100%"}, {"frequency_cm-1": 169, "symmetry": "A1g", "kinetic_energy_and_motion": "As 100%"}, {"frequency_cm-1": 193, "symmetry": "Eg", "kinetic_energy_and_motion": "As 58%, Cu 42%; stretches Cu–As"}], "optical_modes_by_where_symmetry_allows_them": {"Raman": "A1g + B1g + 2Eg", "infrared": "2A2u + 2Eu"}}, "ground_state": {"method": "r²SCAN", "program": "dft", "energy_above_hull_meV_per_atom": 11, "magnetic_order": "none"}, "notes_on_the_results": {"notes": ["In frozen waves, with the same functional and other k-points, the mode nearest to the one at 26i cm⁻¹ lies at 42i, so that frequency is doubtful.", "In r²SCAN the crystal has no gap, so any laser would be in resonance.", "An imaginary frequency means that in r²SCAN the crystal would distort along that vibration. Moving the atoms along the vibration at 26i cm⁻¹ would lower the space group to C2/m, or further, depending on how its components are combined.", "Its harmonic spectrum, by frozen waves, has a mode of 44i cm⁻¹ at the zone-boundary point q = (0, 0, 1), so the crystal may distort at 0 K, and all of this is for the undistorted structure.", "The remaining notes are on the crystal's structure and ground state.", "The crystal lies 11 meV per atom above another structure of this formula, one built by analogy with a form of SrCu₂Sb₂, in space group P4/nmm."]}, "run_times": {"this_property": ["r²SCAN DFPT Γ-point phonons with their ground state (5 atoms, 864 k-points): 2.7 min on 16 vCPUs (AMD EPYC)."]}}